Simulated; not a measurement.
{"step": "NH3* → NH2* + H*", "covered_by": "dmbd*, 2 in the cell, or 1.2 a nm²", "abbreviations": {"dmbd": "2,3-dimethylbutadiene, C6H10"}, "face": "Ru(10-15)", "about": "Part of a network of reactions for the thermal atomic layer deposition of Ru on itself. The slab was cut from the crystal at rev-vdW-DF2's lattice (a = 2.711, c = 4.276 Å), and is 7.2 Å thick, with its lowest 50% of atoms held. It has narrow (0001) terraces, between steps of both close-packed sorts. In rev-vdW-DF2's tests of this slab with Cl, CO and an adatom, a finer k-mesh than the energies' moved an energy of adsorption by up to 0.01 eV (0.6%), a wider cell (where the site was the same) by 0.01 eV (0.6%), and more held layers by 0.13 eV (7.0%), where the percentages are of those energies' mean size.", "method": "Plane-wave PAW DFT in our DFT code. rev-vdW-DF2 made the structures and vibrations, from starts that learned potentials proposed, and r²SCAN+rVV10, optB88-vdW and RPBE are single points on those structures. optB88-vdW is close kin to rev-vdW-DF2, so their agreement shows little. RPBE has no dispersion, so it binds large fragments too weakly, to the slab and to each other. A star marks what is adsorbed. Energies are electronic, with no zero-point energy unless they say so. PET-MAD ran with D3 dispersion. The slab is Ru100, with its lowest 50 atoms held, in a cell of 1.69 nm² by 25 Å, with a dipole correction. Its k-mesh is 2×2 shifted for structures and 2×2 shifted for energies, which are extrapolated from a Gaussian smearing of 0.2 eV. Each energy had a search for lower electronic states. rev-vdW-DF2's also tested for a magnet, and the other methods have spin only where it found one. In a bond or a structure the slab's atoms are marked (s) and the layer's (l), and z is from the slab's highest atom under the layer alone. Atoms count as bonded within 1.22 times the sum of their covalent radii plus 0.1 Å, and hollows of different stacking aren't told apart. Wavenumbers are with the slab held still, so by the reduced mass the stretch of a bond to one of its atoms is too low, by up to about half where that atom is much the lighter. The layer is held still too, so the stretch of a heavy atom's bond to one of its light atoms can be several times too low. The layer's copies are spectators, and whatever the equation names is added to them. Every structure has that same count, which stay whole on the slab but are arranged anew, and its energy is taken against the layer alone, as its own search arranged it, which needn't be the lowest way. What is added can squeeze the spectators into the rest of a small cell, which can cost more than on a wide face at this coverage. Only a metal atom that is added, bare or in a complex, may bond to spectators, and not if one of its ligands is their like. Any other bond to one counts as another species, and so as another step. Whether such a layer would form, or last at a process's temperature, isn't tested here. Each reactant and product is at its lowest found, in a cell of its own with the whole layer.", "the_layer_alone_in_rev-vdW-DF2": {"copies_by_their_bonds": {"C to 1 Ru (×3); C to 2 Ru": 1, "C to 1 Ru (×2); C to 2 Ru (×2)": 1}}, "search": "The learned potential PET-MAD began 18 scans and 40 guesses with the bonds half made, tried tops in 112 further arrangements of the spectators, and refined the lowest. DFT tried 3 of its lowest paths, and a lower one may exist. Moves between sites, of the spectators too, are taken to be faster than the step.", "known_errors": ["Against 15 barriers of small molecules on Ru, Rh, Ir and NiAl, derived from measurements (three are those of functionals that match molecular beams, one of them RPBE), the mean absolute error was 0.41 eV (46% of the mean size) in rev-vdW-DF2, 0.50 (55%) in r²SCAN+rVV10, 0.35 (39%) in optB88-vdW and 0.16 (18%) in RPBE. On average rev-vdW-DF2 put the 7 from the gas 0.56 eV (77%) too low, the 5 splittings on the surface 0.29 eV (31%) too low and the 3 recombinations 0.28 eV (22%) too high. In rev-vdW-DF2, 29 differences between them of over 0.2 eV (0.87 on average) were 58% off, and 86% had the right sign. So rev-vdW-DF2 missed our pass mark (0.2 eV and 25%, with differences under 50% off and 85% right in sign). RPBE met it. Trends between faces are barely tested. No measured case had a halogen, a precursor or a large ligand, or was on Mo or a silicide.", "That check is of clean faces. Among spectators only two values were checked, water's binding among O on Ru and CO's barrier to burning among O on Rh (with 0.44 of a layer, against the measured 0.5), and the mean absolute error was 0.18 eV (20% of the mean size) in rev-vdW-DF2, 0.33 (37%) in r²SCAN+rVV10, 0.18 (21%) in optB88-vdW and 0.27 (30%) in RPBE. These are too few for a pass.", "A lower arrangement may exist. A fragment that is no step's reactant has seldom had such a start.", "Of 161 random states and tops on covered faces, a search twice as long from another seed found one lower by over 0.1 eV for 29 (18%), by 1.12 eV at most, and only a higher one for 25. It found one for 1 of the 2 that had none.", "In 14 random cases with no spin in the narrower cells, VASP's r²SCAN+rVV10 gave the saddles' heights over their two ends within 0.008 eV of this program's on average (1.0% of their mean size), and 0.04 eV at worst."], "outcome": "The top is a saddle that was converged on DFT's forces, with a negative curvature along its mode. DFT relaxations from its two sides gave the structures before and after it. Those could stop at 0.05 eV/Å, so either may be a shelf and no true minimum.", "top_above_the_reactants_eV": {"covered": {"rev-vdW-DF2": 0.74, "r²SCAN+rVV10": 0.75, "optB88-vdW": 0.78, "RPBE": 0.85, "range": "0.11 eV, 14% of their mean size (0.04 eV without RPBE)"}, "clean": {"rev-vdW-DF2": 0.84, "r²SCAN+rVV10": 0.86, "optB88-vdW": 0.89, "RPBE": 0.94}}, "top_above_the_free_molecule_eV": {"covered": {"rev-vdW-DF2": -0.47, "r²SCAN+rVV10": -0.58, "optB88-vdW": -0.42, "RPBE": 0.15, "range": "0.73 eV, 180% of their mean size (0.16 eV without RPBE)", "signs": "differ, but only by RPBE's"}, "clean": {"rev-vdW-DF2": -0.5, "r²SCAN+rVV10": -0.62, "optB88-vdW": -0.45, "RPBE": 0.09}}, "top_above_the_products_eV": {"covered": {"rev-vdW-DF2": 1.47, "r²SCAN+rVV10": 1.55, "optB88-vdW": 1.5, "RPBE": 1.51, "range": "0.08 eV, 5% of their mean size (0.08 eV without RPBE)"}, "clean": {"rev-vdW-DF2": 1.42, "r²SCAN+rVV10": 1.5, "optB88-vdW": 1.45, "RPBE": 1.45}}, "reaction_energy_eV": {"covered": {"rev-vdW-DF2": -0.73, "r²SCAN+rVV10": -0.8, "optB88-vdW": -0.72, "RPBE": -0.66, "range": "0.14 eV, 19% of their mean size (0.08 eV without RPBE)", "signs": "agree"}, "clean": {"rev-vdW-DF2": -0.58, "r²SCAN+rVV10": -0.64, "optB88-vdW": -0.56, "RPBE": -0.51}}, "rise_of_the_top_from_the_clean_face_eV": {"rev-vdW-DF2": 0.04, "r²SCAN+rVV10": 0.04, "optB88-vdW": 0.03, "RPBE": 0.06, "range": "0.03 eV, of values near zero (0.01 eV without RPBE)", "signs": "too near zero to tell"}, "rates": {"about": "By transition-state theory, at kT/h over the highest in free energy of the top and the two sides, with no tunnelling, diffusion or count of equivalent paths. Where two fragments meet, a constant is per site, and is to be multiplied by both coverages. The adsorbate's atoms vibrate harmonically on a rigid slab, with imaginary modes and those under 50 cm⁻¹ raised to that, which understates the entropy of what is loosely bound. They leave out the layer's own vibrations and the entropy of its arrangements.", "°C": [200, 300, 400], "forward": {"rev-vdW-DF2_zero_point_change_to_the_top_eV": -0.16, "rev-vdW-DF2_prefactor_over_the_top_at_300_°C_per_s": "8.6e+11", "log10_rate_constant_per_s": {"rev-vdW-DF2": [5.8, 6.9, 7.6], "r²SCAN+rVV10": [5.7, 6.8, 7.6], "optB88-vdW": [5.3, 6.5, 7.3], "RPBE": [4.6, 5.9, 6.8], "range": [1.2, 1.0, 0.8], "range_without_RPBE": [0.5, 0.4, 0.3]}}, "backward": {"rev-vdW-DF2_zero_point_change_to_the_top_eV": -0.02, "rev-vdW-DF2_prefactor_over_the_top_at_300_°C_per_s": "1.1e+13", "log10_rate_constant_per_s": {"rev-vdW-DF2": [-2.5, 0.2, 2.2], "r²SCAN+rVV10": [-3.4, -0.5, 1.6], "optB88-vdW": [-2.9, -0.1, 1.9], "RPBE": [-2.9, -0.1, 1.9], "range": [0.9, 0.7, 0.6], "range_without_RPBE": [0.9, 0.7, 0.6]}}, "from_the_gas": {"about": "Of an ideal gas that is trapped at every collision, and then either leaves or takes this step, on 15 sites a nm². It assumes a free way to where the path begins, which may be a ready hole in the layer, so the real chance may be orders of magnitude lower.", "collisions_per_site_and_s_at_10_Pa": [20000.0, 18000.0, 16000.0], "log10_chance_per_collision_if_the_way_in_is_free": {"rev-vdW-DF2": [0.0, 0.0, 0.0], "r²SCAN+rVV10": [0.0, 0.0, 0.0], "optB88-vdW": [0.0, 0.0, -0.1], "RPBE": [-3.8, -3.6, -3.4], "range": [3.8, 3.6, 3.4], "range_without_RPBE": [0.0, 0.0, 0.1]}}}, "in_rev-vdW-DF2": {"apart": {"NH3*": "N to 1 Ru", "H*": "H to 2 Ru", "NH2*": "N to 2 Ru"}, "along_the_path": {"before": {"eV_against_the_top_on_the_structures_mesh": -0.73, "parting_N1–H2_Å": 1.03, "bonded": "N to 1 Ru"}, "top": {"eV_against_the_top_on_the_structures_mesh": 0.0, "parting_N1–H2_Å": 1.42, "bonded": "N to 2 Ru; H to 1 Ru"}, "after": {"eV_against_the_top_on_the_structures_mesh": -1.32, "parting_N1–H2_Å": 2.84, "bonded": "N to 2 Ru; H to 2 Ru"}}, "at_the_top": {"bonds_to_the_slab_Å": {"N1–Ru(s)": [2.13, 2.29], "H2–Ru(s)": [1.72]}, "own_bonds_Å": {"N1–H3": 1.02, "N1–H4": 1.03}, "bader_charge_e": -0.16, "bader_charges_e": {"N1": -1.0, "H2": 0.07, "H3": 0.38, "H4": 0.39}, "work_function_eV": {"the_layer_alone": 4.11, "with_it": 3.89}, "wavenumbers_cm-1": "1161i 81 224 361 434 582 891 998 1461 1640 3319 3423", "to_the_nearest_spectators_Å": ["N1–H(l) 3.44", "H3–H(l) 3.74"], "structure_Å": "N1 0.00 0.00 1.45; H2 0.55 -1.30 1.36; H3 0.42 0.31 2.33; H4 -0.96 -0.33 1.62; Ru(s) 0.02 1.38 -0.17; Ru(s) 1.29 -1.00 -0.16; H(l) -1.58 2.90 2.41; H(l) 3.51 2.41 2.11"}}, "notes": ["Some of the clean face's values are from a cell of another width."], "doubts": ["The barrier to getting through the layer from the gas has no estimate here, and may be what limits this step."], "run_times": ["a search for a fragment's layers with the learned potential PET-MAD (180 atoms): 2,942 s on 16 vCPUs (AMD EPYC).", "anneals by molecular dynamics, and relaxations with a learned potential, and not DFT (132 atoms): 115 s on one shared H100.", "relaxations with a learned potential, and not DFT (132 atoms): 2 s on one shared H100.", "rev-vdW-DF2 relaxation of a slab in our DFT code, 4 runs (132 atoms): 190 to 670 s each on 16 vCPUs (AMD EPYC, Intel Xeon).", "rev-vdW-DF2 single point on a slab in our DFT code, with a search for lower electronic states, 3 runs (132 to 136 atoms): 56 to 789 s each on 16 vCPUs (AMD EPYC, Intel Xeon).", "a search for a fragment's poses with the learned potential PET-MAD (104 atoms): 125 s on 16 vCPUs (Intel Xeon).", "a search for a step's saddles with the learned potential PET-MAD, 2 runs (104 to 136 atoms): 1,583 to 1,661 s each on 16 vCPUs (Intel Xeon).", "a search for a fragment's poses among spectators with the learned potential PET-MAD (136 atoms): 372 s on 16 vCPUs (Intel Xeon).", "rev-vdW-DF2 search for a saddle and its ends in our DFT code, with the learned potential PET-MAD choosing the steps (136 atoms): 2,544 s on 16 vCPUs (Intel Xeon).", "r²SCAN+rVV10 single point on a slab in our DFT code, with a search for lower electronic states, 2 runs (132 to 136 atoms): 251 to 345 s each on 16 vCPUs (AMD EPYC).", "optB88-vdW single point on a slab in our DFT code, with a search for lower electronic states, 2 runs (132 to 136 atoms): 97 to 250 s each on 16 vCPUs (AMD EPYC, Intel Xeon).", "RPBE single point on a slab in our DFT code, with a search for lower electronic states, 2 runs (132 to 136 atoms): 42 to 86 s each on 16 vCPUs (AMD EPYC, Intel Xeon).", "rev-vdW-DF2 force constants of an adsorbate by finite differences in our DFT code (136 atoms): 2,843 s on 16 vCPUs (Intel Xeon)."]}